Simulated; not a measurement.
{"formula": "Hg2GeSiAs4", "space_group": "I-4", "property": "point defect", "of": {"defect": "Hg vacancy", "site": ["Hg", "2c", 0, 0.5, 0.25]}, "method": {"name": "HSE06 supercell at one k-point, with the atoms held where r²SCAN+rVV10 left them after a search in PBEsol, and corrected for its size", "program": "VASP 6.6.1, with our DFT code for the band gap and the permittivities, and pydefect 0.10.1 for the correction", "known_error": "This sort of defect wasn't checked systematically, but donors' levels deeper than 0.1 eV were 0.3 eV from measured ones on average, and anion vacancies' 0.5 eV; those tests had no host whose gap r²SCAN closes."}, "notes": ["At a charge of 0 or above, the vacancy's holes can bond the anions around it in many ways. So further starting structures brought those anions together, or moved one towards the empty site. The most promising new structures, if any, were also relaxed in r²SCAN+rVV10, and count where it finds them clearly lower. A still lower one isn't ruled out."], "caution": "Some of these results are doubtful; see the notes after them.", "values": {"host_band_gap_eV": 0.09, "stable_charges": [0, -1], "transition_levels": [{"charges": "0/-1", "above_valence_band_eV": 0.04, "below_conduction_band_eV": 0.05, "kind": "shallow acceptor"}]}, "structure": {"cell": {"a": 5.916, "c": 11.156}, "sites": [["Hg", "2a", 0, 0, 0], ["Hg", "2c", 0, 0.5, 0.25], ["Ge", "2b", 0, 0, 0.5], ["Si", "2d", 0, 0.5, 0.75], ["As", "8g", 0.2171, 0.2558, 0.6277]], "relaxed_in": "r²SCAN+rVV10", "starting_structure": "a calculated one from the Open Quantum Materials Database"}, "ground_state": {"method": "r²SCAN+rVV10", "program": "our DFT code", "energy_above_hull_meV_per_atom": 47, "magnetic_order": "none"}, "notes_on_the_results": {"notes": ["Charges from +2 to −2 were calculated, in a supercell of 48 atoms whose images lie 10.9 Å apart. There, at one mean-value k-point, away from Γ, VASP relaxed 18 defect structures with PBEsol, and then, with r²SCAN+rVV10, the best at each charge that the defect held. A relaxation stops, often at its first step in the second functional, once it is predicted to gain under 4 meV more in the first or 8 meV in the second, and that gain is counted. One that runs out of steps may have up to 50 meV left. The size correction (after Kumagai and Oba) uses a static permittivity of 24, from our DFT code's perturbation theory with r²SCAN. That functional gives this crystal next to no gap, so the permittivity is a rough one, from a coarse k-mesh that avoids the points of high symmetry. Of two sites it is on the one that is lowest at a charge of −2, by 0.07 eV in PBEsol. Its other charges were started only there, and on another site its levels may differ.", "VASP then ran HSE06 on two of the defect's structures and on the perfect cell, with the atoms held. Those are the states that were stable in r²SCAN or might become so, and the hybrid hasn't tested any other charge. The valence-band top is the perfect cell's highest level, moved by r²SCAN's step from its k-point to the true top, and the gap of 0.1 eV is HSE06's by our DFT code. Spin–orbit coupling is left out, and may narrow that gap by up to a few tenths of an eV.", "As the Fermi level rises through the gap, the defect's charge goes from 0 to −1. (0/−1) is shallow: no deeper state of its hole was found, and a hydrogen-like model with a calculated band mass of 1.7 free-electron masses binds it by roughly 0.04 eV. No positive state was found to be stable in the gap.", "Counting from the valence-band top, the study from r²SCAN+rVV10's energies, in the same gap, has (0/−1) shallow, about 0.04 eV from the valence-band top by a hydrogen-like model.", "At a charge of −2, its 4 nearest As (at first 2.64 Å away) move about 0.35 Å inwards.", "In HSE06 some of the charge is in a band at a charge of −1, so that state is left out.", "These further numbers aren't settled. A state at a charge of −1 isn't counted, since some of the charge is in a band. If it is counted, then by HSE06's own states, at −1 and −2, (−1/−2) lies 0.07 eV inside the valence band. The energy of so spread a hole depends on the cell. At its one k-point, the perfect crystal's highest filled level lies 0.43 eV below the valence-band top, and the hole gains up to 0.11 eV by exchange with itself.", "With so narrow a gap in r²SCAN the bands are far from parabolic, so the band mass is rough, and so is a shallow level's depth.", "A shallow level's depth isn't the hybrid's own, since the model takes its mass and permittivity from the study in r²SCAN. The level (0/−1) lies so near the conduction-band bottom that the charge −1 may not be stable.", "In r²SCAN+rVV10 the crystal's bands meet or nearly do, so its step to the valence-band top is rough.", "The remaining notes are on the crystal's structure and ground state.", "The ground state's bands, in r²SCAN+rVV10, touch or overlap only slightly, and that functional can close a real gap."]}, "run_times": {"this_property": ["Our DFT code, r²SCAN single point, 2 runs (8 atoms): 8 s (4×4×4 k-mesh) and 14 s (200 k-points) on 4 vCPUs (AMD EPYC).", "Our DFT code, r²SCAN single point with band energies, 5 runs (8 atoms): from 7 s (5×5×5 k-mesh, bands at 4 k-points) to 30 s (128 k-points, bands at 98 k-points) on 4 vCPUs (AMD EPYC), summing to 80 s.", "Our DFT code, r²SCAN single point with band energies (8 atoms, 128 k-points, bands at 545 k-points): 30 s on 16 vCPUs (AMD EPYC).", "Our DFT code, HSE06 single point with band energies, 4 runs (8 atoms, 75 k-points, bands at 3 k-points): 66 s to 1.8 min each on 16 vCPUs (AMD EPYC), summing to 5.3 min.", "Our DFT code, r²SCAN DFPT permittivity and Born charges with their ground state (8 atoms, 4×4×4 k-mesh): 3.0 min on 16 vCPUs (AMD EPYC).", "Our DFT code, r²SCAN DFPT Γ-point phonons with their ground state (8 atoms, 4×4×4 k-mesh): 11 min on 16 vCPUs (AMD EPYC).", "pydefect, finite-size charge corrections, 16 runs: 2 to 4 s each on 4 vCPUs (AMD EPYC), summing to 37 s.", "Its runs, timed or not, include those on the perfect crystal, and the semilocal search for the defect's structures."]}}